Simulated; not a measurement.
{"subject": "Diffusion of Bi along the Σ3 (112)[1-10] symmetric tilt boundary of Mo (bcc)", "series": ["Solutes and the host's own atoms diffusing along the Σ3 (112)[1-10] symmetric tilt boundary of Mo (bcc), in which the moving element changes", "Diffusion of Bi along grain boundaries of Mo (bcc), in which the boundary changes", "Diffusion of Bi along the Σ3 (112)[1-10] symmetric tilt boundary of metals, in which the host changes"], "method": "Plane-wave PAW r²SCAN, at a cutoff of 450 eV, with no spin–orbit coupling, zero-point energy, tunnelling or entropy. The periodic cell has 120 sites and one defect, 8.9 Å from its images. Its size is fixed, as are the atoms at its second boundary, 12.9 Å away. The perfect crystal's cell has 128 sites, and meshes that are about as dense. A learned potential proposed the defect's forms and the hops between them, some of several atoms at once, within about 4.5 Å of the boundary. An optimiser of ours then relaxed on r²SCAN's forces the forms that might be lowest, and the forms and saddles of the lowest routes, aiming at 0.03 eV/Å, on 6 k-points and with a Gaussian smearing of 0.25 eV. Those runs had no spin. It passed by those of the host's hops that the potential, corrected by the case's DFT results, put about 0.3 eV or more under their route's top. Hops in which atoms pass from site to site in a ring round the cell were left out. Each relaxed hop was traced from end to end, in steps that move no atom by more than about 1 Å, so a short one may have no points but its ends and its top. No frequencies were calculated. Each energy is a single point on 30 k-points, with a search for lower electronic states, extrapolated from a smearing of 0.15 eV. There the program solves a few k-points and interpolates to the rest, and the search's trials take a coarser mesh. The other methods are such single points on r²SCAN's deciding structures, on 30 k-points, scaled to their own volume of Mo: PBEsol (300 eV, lengths × 0.9932) and RPBE (300 eV, lengths × 1.008). Lengths, charges and moments are r²SCAN's. A route is a chain of hops that carries Bi on without end, at least partly along the named direction, and its migration barrier is its highest point over that defect's lowest form. A guest and its vacancy or extra atom travel together, within about half the cell's width, so routes on which they part are left out. Each activation energy counts from the lowest state in its own cell, so where the boundary binds the mover it can have a higher one than the crystal and still carry more. An activation energy adds the cost of forming that defect from the lowest state of Bi in the same cell, with the host's atoms taken from or given to the perfect crystal.", "known_errors": "In random cases without a gap, a second search, twice as hard and on another potential, changed the easiest direction's value by 0.03 eV on average (2% of the mean value), and by over 0.1 eV in 4 of 32, and the other direction's by 0.02 eV on average (1% of the mean value), and by over 0.1 eV in 3 of 32. In tests, mostly of metals' grain boundaries, a new search in a cell of about twice the area changed the easiest direction's value by 0.15 eV on average (8% of the mean value), and by over 0.1 eV in 7 of 12, and the other direction's by 0.13 eV on average (6% of the mean value), and by over 0.1 eV in 3 of 11. One ordered boundary or interface at 0 K isn't a real one, which is more disordered and has many routes.", "lab_check": "This sort missed its lab check, of activation energies in metals. Differences between guests in one metal were off by 0.41 eV, or 148% of their measured size. Differences between metals' self-diffusion were off by 0.50 eV, or 54% of their measured size. Most guests' measurements are of the triple product, which includes segregation, and were compared with the route's top over the guest in the perfect crystal. The median of three of our higher-energy boundaries stood for a polycrystal. Each was taken in its easiest direction, though a real polycrystal needs the harder ones too.", "clean_boundary": {"method": "r²SCAN", "crystal": "bcc", "sigma": 3, "disorientation_deg": 60.0, "energy_J_m2": 0.627, "excess_volume_A": 0.07, "work_of_separation_J_m2": 5.64, "roomiest_hole_radius_A": 1.95, "roomiest_hole_radius_in_the_bulk_A": 1.76, "repeat_in_coincidence_cells": 1, "found_by": "A search of 3,682 trials on interatomic potentials, ranked by the learned PET-MAD, varied the grains' slide, the boundary's number of atoms and its repeat, at the crystal's composition. r²SCAN relaxed the lowest candidates, and this is the lowest of those that ended soundly, or the simplest that ties with it."}, "in_the_perfect_crystal": [{"defect": "Bi on a site", "searched": {"PET-MAD": {"starts": 5, "forms": 1}, "r²SCAN": {"forms": 1}}, "forms": [{"form": "A", "Bi": {"neighbours_A": {"Mo": [2.82, 2.82, 2.82, 2.82, 2.82, 2.82, 2.82, 2.82, 3.16, 3.16, 3.16, 3.17, 3.17, 3.17]}, "next_atom_beyond_those_A": 4.48, "Voronoi_volume_A3": 16.9, "from_the_nearest_Mo_site_A": 0.0, "Bader_charge_e": -0.39}, "over_the_lowest_form_eV": {"r²SCAN": 0.0}}], "lowest_form_over_the_lowest_state_of_Bi_here_eV": {"r²SCAN": 0.0, "PBEsol": 0.0, "RPBE": 0.0}}, {"defect": "Bi in place of Mo, with one Mo vacancy", "searched": {"PET-MAD": {"starts": 25, "forms": 6, "paths": 16}, "r²SCAN": {"forms": 2, "paths": 2}}, "forms": [{"form": "A", "Bi": {"neighbours_A": {"Mo": [2.76, 2.76, 2.76, 2.93, 2.93, 2.93, 2.99, 2.99, 2.99, 3.11, 3.38, 3.38, 3.38]}, "next_atom_beyond_those_A": 4.14, "Voronoi_volume_A3": 19.3, "from_the_nearest_Mo_site_A": 0.38, "Bader_charge_e": -0.33}, "emptiest_Mo_site_before_it_was_emptied": {"neighbours_A": {"Mo": [2.73, 2.73, 2.73, 2.73, 2.73, 2.73, 2.73, 2.73, 3.15, 3.15, 3.15, 3.15, 3.15, 3.15]}, "next_atom_beyond_those_A": 4.46, "Voronoi_volume_A3": 15.6}, "nearest_atom_to_that_site_now_A": 2.35, "Bi_to_that_A": 2.35, "over_the_lowest_form_eV": {"r²SCAN": 0.0}}, {"form": "B", "Bi": {"neighbours_A": {"Mo": [2.82, 2.82, 2.82, 2.82, 2.82, 2.83, 2.84, 2.84, 3.14, 3.14, 3.15, 3.15, 3.19, 3.19]}, "next_atom_beyond_those_A": 4.46, "Voronoi_volume_A3": 16.9, "from_the_nearest_Mo_site_A": 0.03, "Bader_charge_e": -0.38}, "emptiest_Mo_site_before_it_was_emptied": {"neighbours_A": {"Mo": [2.73, 2.73, 2.73, 2.73, 2.73, 2.73, 2.73, 2.73, 3.15, 3.15, 3.15, 3.15, 3.15, 3.15]}, "next_atom_beyond_those_A": 4.46, "Voronoi_volume_A3": 15.6}, "nearest_atom_to_that_site_now_A": 2.67, "Bi_to_that_A": 4.42, "over_the_lowest_form_eV": {"r²SCAN": 1.03}}], "lowest_form_over_the_lowest_state_of_Bi_here_eV": {"r²SCAN": 1.96, "PBEsol": 1.92, "RPBE": 1.72}, "main_hops": [{"hop": 1, "between_forms": ["A", "A"], "atoms_that_move_A": [["Bi", 1.96]], "Bi_at_the_top": {"neighbours_A": {"Mo": [2.75, 2.75, 2.75, 2.75, 2.75, 2.75]}, "next_atom_beyond_those_A": 3.43, "Voronoi_volume_A3": 20.7, "Bader_charge_e": -0.2}, "top_over_its_two_ends_eV": {"r²SCAN": [0.41, 0.41]}, "top_over_the_lowest_form_eV": {"r²SCAN": 0.41}}, {"hop": 2, "between_forms": ["A", "B"], "atoms_that_move_A": [["Mo", 2.67]], "Mo_at_the_top": {"neighbours_A": {"Mo": [2.6, 2.7, 2.7, 2.7, 2.7, 2.84, 3.14, 3.14], "Bi": [3.06]}, "next_atom_beyond_those_A": 3.6, "Voronoi_volume_A3": 19.2, "Bader_charge_e": 0.1}, "top_over_its_two_ends_eV": {"r²SCAN": [2.01, 0.97]}, "top_over_the_lowest_form_eV": {"r²SCAN": 2.01}}], "lowest_route_in_any_direction": {"hops_in_a_repeat": 7, "repeat_A": 2.74, "highest_hop": 2, "migration_barrier_eV": {"r²SCAN": 2.01, "PBEsol": 1.89, "RPBE": 1.82}}}, {"defect": "Bi as an interstitial, or on a site beside an interstitial Mo atom", "not_calculated": "The learned potential put this defect's forms, and any routes that it found, over 1 eV above another's."}], "at_the_boundary": [{"defect": "Bi on a site", "searched": {"PET-MAD": {"starts": 20, "forms": 4}, "r²SCAN": {"forms": 2}}, "forms": [{"form": "A", "Bi": {"height_A": 0.0, "neighbours_A": {"Mo": [2.82, 2.82, 2.83, 2.86, 2.86, 2.87, 2.87, 2.87, 3.15, 3.15, 3.16, 3.16, 3.27, 3.27]}, "next_atom_beyond_those_A": 4.44, "Voronoi_volume_A3": 17.5, "from_the_nearest_Mo_site_A": 0.07, "Bader_charge_e": -0.39}, "over_the_lowest_form_eV": {"r²SCAN": 0.0}}], "lowest_form_over_the_lowest_state_of_Bi_here_eV": {"r²SCAN": 0.0, "PBEsol": 0.0, "RPBE": 0.0}}, {"defect": "Bi in place of Mo, with one Mo vacancy", "searched": {"PET-MAD": {"starts": 111, "forms": 88, "paths": 230}, "r²SCAN": {"forms": 13, "paths": 9, "further_tops_looked_at": 7}}, "forms": [{"form": "A", "Bi": {"height_A": 0.73, "neighbours_A": {"Mo": [2.74, 2.75, 2.84, 2.94, 2.98, 2.98, 3.04, 3.04, 3.3, 3.37]}, "next_atom_beyond_those_A": 3.46, "Voronoi_volume_A3": 20.7, "from_the_nearest_Mo_site_A": 0.63, "Bader_charge_e": -0.26}, "emptiest_Mo_site_before_it_was_emptied": {"height_A": 1.36, "neighbours_A": {"Mo": [2.69, 2.71, 2.71, 2.72, 2.73, 2.73, 2.77, 2.77, 3.13, 3.14, 3.14, 3.17, 3.17]}, "next_atom_beyond_those_A": 3.85, "Voronoi_volume_A3": 15.9}, "nearest_atom_to_that_site_now_A": 2.09, "Bi_to_that_A": 2.09, "over_the_lowest_form_eV": {"r²SCAN": 0.0}}, {"form": "B", "Bi": {"height_A": 1.23, "neighbours_A": {"Mo": [2.74, 2.74, 2.76, 2.86, 2.86, 2.9, 3.09, 3.09, 3.17, 3.19]}, "next_atom_beyond_those_A": 3.47, "Voronoi_volume_A3": 20.0, "from_the_nearest_Mo_site_A": 0.79, "Bader_charge_e": -0.32}, "emptiest_Mo_site_before_it_was_emptied": {"height_A": 1.36, "neighbours_A": {"Mo": [2.69, 2.71, 2.71, 2.72, 2.73, 2.73, 2.77, 2.77, 3.13, 3.14, 3.14, 3.17, 3.17]}, "next_atom_beyond_those_A": 3.85, "Voronoi_volume_A3": 15.9}, "nearest_atom_to_that_site_now_A": 1.95, "Bi_to_that_A": 1.95, "over_the_lowest_form_eV": {"r²SCAN": 0.05}}, {"form": "C", "Bi": {"height_A": 1.32, "neighbours_A": {"Mo": [2.74, 2.77, 2.79, 2.79, 2.94, 2.94, 2.96, 2.96, 3.15, 3.38, 3.43, 3.43, 3.5]}, "next_atom_beyond_those_A": 4.12, "Voronoi_volume_A3": 19.7, "from_the_nearest_Mo_site_A": 0.41, "Bader_charge_e": -0.33}, "emptiest_Mo_site_before_it_was_emptied": {"height_A": 1.36, "neighbours_A": {"Mo": [2.69, 2.71, 2.71, 2.72, 2.73, 2.73, 2.77, 2.77, 3.13, 3.14, 3.14, 3.17, 3.17]}, "next_atom_beyond_those_A": 3.85, "Voronoi_volume_A3": 15.9}, "nearest_atom_to_that_site_now_A": 2.32, "Bi_to_that_A": 2.32, "over_the_lowest_form_eV": {"r²SCAN": 0.07}}, {"form": "D", "Bi": {"height_A": 0.15, "neighbours_A": {"Mo": [2.78, 2.79, 2.83, 2.89, 2.92, 2.93, 3.04, 3.04, 3.07, 3.09, 3.34, 3.35, 3.36]}, "next_atom_beyond_those_A": 4.23, "Voronoi_volume_A3": 19.6, "from_the_nearest_Mo_site_A": 0.26, "Bader_charge_e": -0.37}, "emptiest_Mo_site_before_it_was_emptied": {"height_A": 1.36, "neighbours_A": {"Mo": [2.69, 2.71, 2.71, 2.72, 2.73, 2.73, 2.77, 2.77, 3.13, 3.14, 3.14, 3.17, 3.17]}, "next_atom_beyond_those_A": 3.85, "Voronoi_volume_A3": 15.9}, "nearest_atom_to_that_site_now_A": 2.51, "Bi_to_that_A": 2.51, "over_the_lowest_form_eV": {"r²SCAN": 0.31}}, {"form": "E", "Bi": {"height_A": 0.33, "neighbours_A": {"Mo": [2.79, 2.82, 2.82, 2.95, 2.95, 2.95, 2.99, 2.99, 3.05, 3.12, 3.28, 3.28, 3.52]}, "next_atom_beyond_those_A": 4.1, "Voronoi_volume_A3": 19.7, "from_the_nearest_Mo_site_A": 0.37, "Bader_charge_e": -0.36}, "emptiest_Mo_site_before_it_was_emptied": {"height_A": 2.61, "neighbours_A": {"Mo": [2.71, 2.71, 2.72, 2.73, 2.73, 2.73, 2.73, 2.76, 3.14, 3.14, 3.14, 3.14, 3.15, 3.19]}, "next_atom_beyond_those_A": 4.44, "Voronoi_volume_A3": 15.6}, "nearest_atom_to_that_site_now_A": 2.4, "Bi_to_that_A": 2.4, "over_the_lowest_form_eV": {"r²SCAN": 0.48}}, {"form": "F", "Bi": {"height_A": 0.04, "neighbours_A": {"Mo": [2.79, 2.81, 2.84, 2.85, 2.85, 2.89, 2.89, 2.9, 3.08, 3.14, 3.19, 3.26, 3.29]}, "next_atom_beyond_those_A": 4.36, "Voronoi_volume_A3": 18.0, "from_the_nearest_Mo_site_A": 0.12, "Bader_charge_e": -0.43}, "emptiest_Mo_site_before_it_was_emptied": {"height_A": 1.36, "neighbours_A": {"Mo": [2.69, 2.71, 2.71, 2.72, 2.73, 2.73, 2.77, 2.77, 3.13, 3.14, 3.14, 3.17, 3.17]}, "next_atom_beyond_those_A": 3.85, "Voronoi_volume_A3": 15.9}, "nearest_atom_to_that_site_now_A": 2.6, "Bi_to_that_A": 3.06, "over_the_lowest_form_eV": {"r²SCAN": 0.73}}, {"form": "G", "Bi": {"height_A": 1.18, "neighbours_A": {"Mo": [2.71, 2.76, 2.8, 2.89, 2.93, 2.94, 3.0, 3.02, 3.04, 3.32, 3.33, 3.41]}, "next_atom_beyond_those_A": 3.64, "Voronoi_volume_A3": 19.8, "from_the_nearest_Mo_site_A": 0.34, "Bader_charge_e": -0.34}, "emptiest_Mo_site_before_it_was_emptied": {"height_A": 0.0, "neighbours_A": {"Mo": [2.73, 2.73, 2.76, 2.76, 2.77, 2.77, 2.77, 2.77, 3.17, 3.17, 3.17, 3.17, 3.19, 3.19]}, "next_atom_beyond_those_A": 4.46, "Voronoi_volume_A3": 16.2}, "nearest_atom_to_that_site_now_A": 2.42, "Bi_to_that_A": 2.42, "over_the_lowest_form_eV": {"r²SCAN": 0.73}}, {"form": "H", "Bi": {"height_A": 1.28, "neighbours_A": {"Mo": [2.75, 2.82, 2.82, 2.83, 2.84, 2.86, 2.86, 2.87, 3.15, 3.15, 3.17, 3.17, 3.18]}, "next_atom_beyond_those_A": 3.74, "Voronoi_volume_A3": 17.3, "from_the_nearest_Mo_site_A": 0.09, "Bader_charge_e": -0.43}, "emptiest_Mo_site_before_it_was_emptied": {"height_A": 1.36, "neighbours_A": {"Mo": [2.69, 2.71, 2.71, 2.72, 2.73, 2.73, 2.77, 2.77, 3.13, 3.14, 3.14, 3.17, 3.17]}, "next_atom_beyond_those_A": 3.85, "Voronoi_volume_A3": 15.9}, "nearest_atom_to_that_site_now_A": 2.56, "Bi_to_that_A": 3.82, "over_the_lowest_form_eV": {"r²SCAN": 1.07}}], "lowest_form_over_the_lowest_state_of_Bi_here_eV": {"r²SCAN": 1.64, "PBEsol": 1.59, "RPBE": 1.39}, "main_hops": [{"hop": 1, "between_forms": ["G", "D"], "atoms_that_move_A": [["Bi", 2.17]], "Bi_at_the_top": {"height_A": 0.77, "neighbours_A": {"Mo": [2.63, 2.73, 2.76, 2.76, 2.86]}, "next_atom_beyond_those_A": 3.15, "Voronoi_volume_A3": 21.2, "Bader_charge_e": -0.21}, "top_over_its_two_ends_eV": {"r²SCAN": [0.26, 0.67]}, "top_over_the_lowest_form_eV": {"r²SCAN": 0.99}}, {"hop": 2, "between_forms": ["B", "H"], "atoms_that_move_A": [["Mo", 2.6], ["Bi", 1.99]], "Bi_at_the_top": {"height_A": 1.32, "neighbours_A": {"Mo": [2.77, 2.8, 2.83, 2.83, 2.88, 2.88, 2.89, 2.89, 3.09, 3.09, 3.19, 3.19, 3.21]}, "next_atom_beyond_those_A": 3.83, "Voronoi_volume_A3": 17.6, "Bader_charge_e": -0.43}, "top_over_its_two_ends_eV": {"r²SCAN": [1.95, 0.93]}, "top_over_the_lowest_form_eV": {"r²SCAN": 2.0}}, {"hop": 3, "between_forms": ["one that isn't listed", "one that isn't listed"], "atoms_that_move_A": [["Mo", 2.42]], "Mo_at_the_top": {"height_A": 0.27, "neighbours_A": {"Mo": [2.55, 2.55, 2.81, 2.81, 2.85, 3.01, 3.03, 3.29, 3.29, 3.3]}, "next_atom_beyond_those_A": 3.66, "Voronoi_volume_A3": 19.7, "Bader_charge_e": 0.18}, "top_over_the_lowest_form_eV": {"r²SCAN": 2.12}}, {"hop": 4, "between_forms": ["G", "one that isn't listed"], "atoms_that_move_A": [["Mo", 2.67]], "Mo_at_the_top": {"height_A": 0.75, "neighbours_A": {"Mo": [2.47, 2.58, 2.63, 2.78, 2.82, 3.0]}, "next_atom_beyond_those_A": 3.17, "Voronoi_volume_A3": 19.7, "Bader_charge_e": 0.09}, "top_over_the_lowest_form_eV": {"r²SCAN": 2.18}}, {"hop": 5, "between_forms": ["F", "E"], "atoms_that_move_A": [["Mo", 2.79]], "Mo_at_the_top": {"height_A": 2.18, "neighbours_A": {"Mo": [2.59, 2.59, 2.62, 2.78, 2.88, 3.14], "Bi": [2.75]}, "next_atom_beyond_those_A": 3.32, "Voronoi_volume_A3": 19.3, "Bader_charge_e": 0.1}, "top_over_its_two_ends_eV": {"r²SCAN": [1.47, 1.71]}, "top_over_the_lowest_form_eV": {"r²SCAN": 2.19}}], "lowest_route_along_[1-10]": {"hops_in_a_repeat": 18, "repeat_A": {"[1-10]": 4.46, "[11-1]": 0.0}, "highest_hop": 5, "migration_barrier_eV": {"r²SCAN": 2.19, "PBEsol": 2.15, "RPBE": 2.06}}, "lowest_route_along_[11-1]": {"hops_in_a_repeat": 4, "repeat_A": {"[1-10]": 0.0, "[11-1]": 2.73}, "highest_hop": 2, "migration_barrier_eV": {"r²SCAN": 2.0, "PBEsol": 1.93, "RPBE": 1.88}}}, {"defect": "Bi as an interstitial, or on a site beside an interstitial Mo atom", "not_calculated": "The learned potential put this defect's forms, and any routes that it found, over 1 eV above another's."}], "result": {"in the perfect crystal": {"carried_in_r²SCAN_by": "Bi in place of Mo, with one Mo vacancy", "activation_energy_eV": {"r²SCAN": 3.96, "PBEsol": 3.81, "RPBE": 3.53}}, "along [1-10]": {"carried_in_r²SCAN_by": "Bi in place of Mo, with one Mo vacancy", "activation_energy_eV": {"r²SCAN": 3.83, "PBEsol": 3.74, "RPBE": 3.46}}, "along [11-1]": {"carried_in_r²SCAN_by": "Bi in place of Mo, with one Mo vacancy", "activation_energy_eV": {"r²SCAN": 3.64, "PBEsol": 3.52, "RPBE": 3.27}}, "segregation_energy_eV_negative_if_bound": {"r²SCAN": -0.47, "PBEsol": -0.44, "RPBE": -0.45}, "easiest_top_over_the_lowest_state_in_the_perfect_crystal_eV": {"r²SCAN": 3.17, "PBEsol": 3.08, "RPBE": 2.82}, "easiest_direction_less_the_perfect_crystal_eV": {"r²SCAN": -0.32, "PBEsol": -0.29, "RPBE": -0.26}, "agreement": "The methods agree on the sign. In r²SCAN, PBEsol and RPBE the activation energy is lower along the boundary. They span 0.06 eV, or 19% of the largest.", "with_the_segregation_energy_counted": {"about": "That difference plus the segregation energy is the change in the activation energy of the flux of Bi, while it's dilute and in equilibrium with the perfect crystal. A strongly bound one soon fills its sites, and then gains less.", "easiest_direction_less_the_perfect_crystal_eV": {"r²SCAN": -0.79, "PBEsol": -0.73, "RPBE": -0.71}, "agreement": "The methods agree on the sign. In r²SCAN, PBEsol and RPBE that flux has a lower activation energy along the boundary. They span 0.08 eV, or 10% of the largest."}, "log10_rates": {"about": "The common logarithm of (kT/h) exp(−E/kT), per second, with that activation energy as E. The prefactor is assumed, and entropies and correlation are left out, so it may be off by a few powers of ten.", "at_100_C": {"easiest direction": {"r²SCAN": -36.3, "PBEsol": -34.7, "RPBE": -31.3, "spread": 5.0}, "perfect crystal": {"r²SCAN": -40.6, "PBEsol": -38.6, "RPBE": -34.8, "spread": 5.8}}, "at_400_C": {"easiest direction": {"r²SCAN": -14.1, "PBEsol": -13.2, "RPBE": -11.3, "spread": 2.8}, "perfect crystal": {"r²SCAN": -16.5, "PBEsol": -15.4, "RPBE": -13.3, "spread": 3.2}}}}, "structures": {"of": "Bi in place of Mo, with one Mo vacancy, at the boundary, relaxed in r²SCAN", "cell_A": [[8.9117, 0.0, 0.0], [4.4559, 8.186, 0.0], [0.0, 0.0, 25.8702]], "boundary_at_z_A": 12.94, "symbols": "Mo Mo Mo Mo Mo Mo Mo Mo Mo Mo Mo Mo Mo Mo Mo Mo Mo Mo Mo Mo Mo Mo Mo Mo Mo Mo Mo Mo Mo Mo Mo Mo Mo Mo Mo Mo Mo Mo Mo Mo Mo Mo Mo Mo Mo Mo Mo Mo Mo Mo Mo Mo Mo Mo Mo Mo Mo Mo Mo Mo Mo Mo Mo Mo Mo Mo Mo Mo Mo Mo Mo Mo Mo Mo Mo Mo Mo Mo Mo Mo Mo Mo Mo Mo Mo Mo Mo Mo Mo Mo Mo Mo Mo Mo Mo Mo Mo Mo Mo Mo Mo Mo Mo Mo Mo Mo Mo Mo Mo Mo Mo Mo Mo Mo Mo Mo Mo Mo Bi", "lowest_form_A": [[2.23, 0.47, 0.0], [0.0, 2.27, 1.36], [0.0, 2.27, 24.51], [6.68, 0.47, 0.0], [4.46, 2.27, 1.36], [4.46, 2.27, 24.51], [6.68, 3.2, 0.0], [4.46, 5.0, 1.36], [4.46, 5.0, 24.51], [6.68, 5.92, 0.0], [4.46, 7.73, 1.36], [4.46, 7.73, 24.51], [11.14, 3.2, 0.0], [8.91, 5.0, 1.36], [8.91, 5.0, 24.51], [11.14, 5.92, 0.0], [8.91, 7.73, 1.36], [8.91, 7.73, 24.51], [2.23, 1.37, 2.61], [-0.0, 0.45, 3.91], [2.22, 2.28, 5.18], [-0.0, 1.37, 6.47], [2.23, 0.47, 7.77], [-0.0, 2.27, 9.07], [2.23, 1.38, 10.32], [2.27, 2.3, 12.96], [2.21, 1.35, 15.54], [-0.0, 2.24, 16.8], [2.22, 0.46, 18.1], [-0.0, 1.36, 19.4], [2.22, 2.27, 20.69], [-0.0, 0.44, 21.97], [2.23, 1.37, 23.26], [6.68, 1.38, 2.62], [4.45, 0.45, 3.9], [6.68, 2.28, 5.18], [4.45, 1.37, 6.47], [6.68, 0.47, 7.77], [4.45, 2.28, 9.04], [6.67, 1.38, 10.32], [4.45, 0.46, 11.57], [6.62, 2.3, 12.96], [4.45, 0.44, 14.32], [6.69, 1.35, 15.54], [4.45, 2.26, 16.83], [6.68, 0.46, 18.1], [4.45, 1.35, 19.39], [6.68, 2.27, 20.69], [4.45, 0.44, 21.97], [6.68, 1.37, 23.26], [6.68, 4.1, 2.61], [4.46, 3.18, 3.9], [6.68, 5.01, 5.18], [4.45, 4.1, 6.48], [6.69, 3.2, 7.76], [4.45, 5.0, 9.04], [6.68, 4.1, 10.31], [4.45, 3.2, 11.58], [6.67, 4.98, 12.96], [4.45, 3.2, 14.3], [6.68, 4.07, 15.57], [4.45, 5.0, 16.83], [6.69, 3.18, 18.12], [4.45, 4.08, 19.39], [6.68, 5.0, 20.69], [4.45, 3.17, 21.97], [6.68, 4.1, 23.26], [6.68, 6.83, 2.61], [4.45, 5.9, 3.9], [6.68, 7.73, 5.18], [4.45, 6.84, 6.49], [6.68, 5.92, 7.76], [4.45, 7.74, 9.06], [6.65, 6.83, 10.33], [4.45, 5.86, 11.58], [6.85, 7.64, 12.97], [4.45, 5.92, 14.32], [6.65, 6.81, 15.55], [4.45, 7.74, 16.81], [6.68, 5.91, 18.11], [4.45, 6.83, 19.39], [6.68, 7.73, 20.69], [4.45, 5.9, 21.97], [6.68, 6.83, 23.26], [11.14, 4.1, 2.61], [8.91, 3.18, 3.9], [11.14, 5.01, 5.18], [8.91, 4.09, 6.49], [11.13, 3.2, 7.76], [8.91, 5.04, 9.04], [11.14, 4.09, 10.32], [8.9, 3.32, 11.57], [11.14, 4.98, 12.96], [8.9, 3.19, 14.31], [11.13, 4.07, 15.57], [8.91, 5.0, 16.83], [11.13, 3.18, 18.12], [8.91, 4.08, 19.39], [11.14, 5.0, 20.69], [8.91, 3.18, 21.97], [11.14, 4.1, 23.26], [11.14, 6.83, 2.61], [8.91, 5.9, 3.9], [11.14, 7.73, 5.18], [8.91, 6.83, 6.47], [11.14, 5.92, 7.76], [8.91, 7.74, 9.04], [11.16, 6.83, 10.33], [8.9, 5.94, 11.56], [10.96, 7.64, 12.97], [8.9, 5.85, 14.3], [11.16, 6.81, 15.55], [8.91, 7.71, 16.83], [11.14, 5.91, 18.11], [8.91, 6.82, 19.41], [11.14, 7.72, 20.69], [8.91, 5.9, 21.97], [11.14, 6.83, 23.26], [-0.01, 0.55, 12.2]], "top_of_the_easiest_route_A": [[2.23, 0.47, 0.0], [0.0, 2.27, 1.36], [0.0, 2.27, 24.51], [6.68, 0.47, 0.0], [4.46, 2.27, 1.36], [4.46, 2.27, 24.51], [6.68, 3.2, 0.0], [4.46, 5.0, 1.36], [4.46, 5.0, 24.51], [6.68, 5.92, 0.0], [4.46, 7.73, 1.36], [4.46, 7.73, 24.51], [11.14, 3.2, 0.0], [8.91, 5.0, 1.36], [8.91, 5.0, 24.51], [11.14, 5.92, 0.0], [8.91, 7.73, 1.36], [8.91, 7.73, 24.51], [2.23, 1.38, 2.61], [-0.0, 0.46, 3.9], [2.22, 2.29, 5.18], [-0.0, 1.39, 6.46], [2.24, 0.49, 7.77], [-0.0, 2.29, 8.95], [2.2, 1.37, 10.37], [2.34, 2.19, 13.0], [-0.0, 0.49, 12.77], [2.2, 1.29, 15.53], [-0.0, 2.22, 16.82], [2.22, 0.43, 18.11], [-0.0, 1.34, 19.42], [2.22, 2.25, 20.7], [-0.0, 0.43, 21.97], [2.23, 1.36, 23.26], [6.68, 1.38, 2.61], [4.46, 0.46, 3.91], [6.68, 2.29, 5.18], [4.45, 1.39, 6.48], [6.68, 0.49, 7.77], [4.45, 2.3, 9.05], [6.7, 1.37, 10.37], [4.45, 0.5, 11.57], [6.56, 2.19, 13.0], [4.45, 0.4, 14.33], [6.7, 1.29, 15.53], [4.45, 2.24, 16.84], [6.68, 0.43, 18.11], [4.45, 1.33, 19.4], [6.68, 2.25, 20.7], [4.45, 0.43, 21.98], [6.68, 1.36, 23.26], [6.68, 4.11, 2.61], [4.46, 3.19, 3.9], [6.68, 5.03, 5.18], [4.45, 4.12, 6.48], [6.67, 3.22, 7.75], [4.45, 5.06, 9.03], [6.62, 4.16, 10.29], [4.45, 3.25, 11.56], [6.66, 4.95, 12.97], [4.45, 3.13, 14.31], [6.67, 4.04, 15.57], [4.45, 4.96, 16.84], [6.68, 3.15, 18.12], [4.45, 4.07, 19.4], [6.68, 4.98, 20.69], [4.45, 3.16, 21.98], [6.68, 4.09, 23.26], [6.68, 6.84, 2.61], [4.45, 5.92, 3.9], [6.68, 7.75, 5.19], [4.46, 6.86, 6.49], [6.69, 5.96, 7.76], [4.45, 7.77, 9.08], [6.63, 6.88, 10.36], [4.45, 5.99, 11.61], [6.75, 7.6, 12.98], [4.45, 5.91, 14.29], [6.65, 6.78, 15.56], [4.45, 7.7, 16.83], [6.68, 5.88, 18.12], [4.46, 6.8, 19.39], [6.68, 7.71, 20.69], [4.45, 5.89, 21.98], [6.68, 6.82, 23.26], [11.14, 4.11, 2.62], [8.91, 3.19, 3.91], [11.14, 5.03, 5.18], [8.91, 4.13, 6.46], [11.15, 3.22, 7.75], [8.91, 5.07, 9.05], [11.2, 4.15, 10.29], [11.16, 4.95, 12.97], [8.91, 3.11, 14.38], [11.15, 4.04, 15.57], [8.91, 4.98, 16.84], [11.14, 3.15, 18.12], [8.91, 4.06, 19.4], [11.14, 4.98, 20.69], [8.91, 3.16, 21.97], [11.14, 4.09, 23.26], [11.14, 6.84, 2.61], [8.91, 5.92, 3.9], [11.14, 7.75, 5.19], [8.91, 6.84, 6.49], [11.13, 5.96, 7.76], [8.91, 7.8, 9.06], [11.18, 6.88, 10.36], [8.91, 6.03, 11.57], [11.06, 7.6, 12.98], [8.91, 5.85, 14.32], [11.16, 6.78, 15.56], [8.91, 7.69, 16.84], [11.14, 5.88, 18.12], [8.91, 6.8, 19.41], [11.14, 7.71, 20.69], [8.91, 5.89, 21.97], [11.14, 6.82, 23.26], [-0.0, 3.14, 11.61]]}, "run_times": ["search for forms and paths on the learned potential PET-MAD, 13 runs (119 to 129 atoms): 3 to 2,864 s each on 8 vCPUs (AMD EPYC, Intel Xeon).", "search for forms and paths on the learned potential PET-MAD, 2 runs (119 to 121 atoms): 626 to 3,650 s each on 16 vCPUs (AMD EPYC).", "force constants on the learned potential PET-MAD, from which DFT's optimiser starts, 8 runs (119 to 120 atoms): 31 to 190 s each on 8 vCPUs (AMD EPYC, Intel Xeon).", "r²SCAN relaxations of forms, paths and saddles in the DFT code, 9 runs (119 to 120 atoms): 23 to 105 s each on one H100.", "r²SCAN single point, with a search for lower electronic states, in the DFT code, 19 runs (119 to 128 atoms): 31 to 59 s each on one H100.", "PBEsol stresses of the perfect crystal, for its lattice, in the DFT code (1 atoms): 5 s on 16 vCPUs (AMD EPYC).", "PBEsol single point, with a search for lower electronic states, in the DFT code, 9 runs (119 to 128 atoms): 19 to 33 s each on one H100.", "RPBE stresses of the perfect crystal, for its lattice, in the DFT code (1 atoms): 4 s on 16 vCPUs (AMD EPYC).", "RPBE single point, with a search for lower electronic states, in the DFT code, 9 runs (119 to 128 atoms): 16 to 31 s each on one H100.", "r²SCAN single point, with a search for lower electronic states, in the DFT code (120 atoms): 39 s on one H200.", "PBEsol single point, with a search for lower electronic states, in the DFT code (120 atoms): 22 s on one H200.", "RPBE single point, with a search for lower electronic states, in the DFT code (120 atoms): 23 s on one H200.", "r²SCAN relaxations of forms, paths and saddles in the DFT code, 5 runs (127 to 128 atoms): 481 to 853 s each on 8 vCPUs (AMD EPYC 9755).", "r²SCAN single point, with a search for lower electronic states, in the DFT code (128 atoms): 265 s on 16 vCPUs (AMD EPYC).", "PBEsol single point, with a search for lower electronic states, in the DFT code (128 atoms): 143 s on 16 vCPUs (AMD EPYC).", "RPBE single point, with a search for lower electronic states, in the DFT code (128 atoms): 108 s on 16 vCPUs (AMD EPYC)."]}